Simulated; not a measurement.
{"what": "The passage of one Cs atom through monolayer 1H-MoS₂ with two neighbouring empty S columns.", "series": ["Metals through monolayer 1H-MoS₂ with two neighbouring empty S columns (the metal changes)", "Cs through openings in monolayer 1H-MoS₂ (the opening changes)"], "method": "Plane-wave PAW DFT in our DFT code, with a smooth cutoff about 450 eV, Gaussian smearing of 0.01 eV, a dipole correction and a search for lower electronic states at each minimum and top. Structures, and every value that names no other method, are from r²SCAN+rVV10 on Γ alone, at its own lattice constant. The values of HSE06+rVV10, rev-vdW-DF2, RPBE are single points at those structures, and not their own minima or saddles. HSE06's rVV10 has our DFT code's own fitted damping. RPBE has no dispersion. Each value under energies includes the change that r²SCAN+rVV10 gave on a Γ-centred 3×3 k-mesh. The periodic cell is neutral, with one guest, and the sheet free-standing, with no substrate, metal film or field. Energies are static, with no zero-point or thermal terms, and with collinear spin and no spin–orbit coupling.", "search": "The learned potential PET-MAD-S 1.6 proposed the structures: it dropped the atom on up to ten spots of each face (or of one, where they're alike) and put it at 16 random places in the sheet, all within 3.0 Å of the defect's middle, and relaxed 13 ways through, of which 1 had its minima relaxed in DFT. The minima and tops given here were then relaxed in r²SCAN+rVV10, with every atom free and the cell fixed, the tops by a climbing elastic band. The atom was also dropped into the widest channel in r²SCAN+rVV10 itself. The path is the lowest over all those hops, which may be joined through copies by symmetry. Hops that looked far lower than the highest weren't climbed. No path was tried on which the atom stays behind in place of one of the sheet's, so a lower route may exist.", "lab_check": "The barriers are unchecked, as we found no measured one for a metal's passage through a known opening. Against related measurements, mostly on supported sheets or bulk crystals, r²SCAN+rVV10 missed two of our marks. Taking a top under the free atom's energy plus 0.3 eV as passable, it gave 4 of 5 reported outcomes (3 of them inferred with DFT's help), but not the only one that was blocked, Au at bilayer silica. For K on graphene it gave a binding 46% (0.46 eV) stronger, and a height just over 7% lower, than those on graphite, against marks of 25% and 7%. It met our marks on 6 bond lengths in graphene's holes (1.2% off on average; 4 are EXAFS fits of N-doped carbon powders) and on adatoms' sites and magnetism (5 of 6 right, but not Co's site).", "known_errors": "The search can miss a lower path or minimum. A second one, with other random starts and twice the effort, moved 5 of 58 random cases' barriers by over 0.1 eV: one down by 0.4 eV (53%), and four up by 8 to 14%. Another learned potential led DFT to a barrier over 0.1 eV lower in 2 of 27 (by 4 to 5%), and to such a deeper minimum in 1 of 28 (by 7% of its binding). Cells about twice as large moved 10 barriers by 0.05 eV on average (1.5% of their mean, but 45% of the smallest), and their binding energies by up to 7%, though the cases that depend most on the k-mesh weren't among them. In 4 cases VASP, on the same structures, differed by up to 0.02 eV in the barrier (at most 8%) and up to 0.13 eV in the binding energy (29% of that one).", "definitions": "A minimum counts if the guest has pulled none of the sheet's atoms from its place and lies within 3.8 Å of the defect's axis, or else only where no other was found. A landing is the lowest such one that an atom dropped from that side relaxed into, which can lie within the sheet, or at which the proposed paths stopped at over 2.1 Å from the middle on that side, if the way from there has the same top. A barrier is the path's top over that landing, so it leaves out the energy to get away again afterwards. The binding energy is the free atom's and the empty sheet's, less that of the deepest minimum that counts, which needn't lie on the path. A height is over the sheet's middle plane, as that lies about the atom. The solid metal is bcc Cs.", "empty_sheet": {"cell": "Mo27S50", "unstrained_lattice_constant_A": 3.172, "faces_are_alike": true, "widest_straight_channel_radius_to_the_nuclei_A": 1.66, "cell_moment_muB": {"r²SCAN+rVV10": 0.0, "HSE06+rVV10": 0.0, "rev-vdW-DF2": 0.0, "RPBE": 0.0}, "highest_filled_and_lowest_empty_level_from_the_upper_vacuum_eV": {"r²SCAN+rVV10": [-6.01, -5.29], "HSE06+rVV10": [-6.29, -5.13]}, "about": "This is the lowest form that was found from starts near the plain cut. One whose atoms have hopped to other sites could be lower.", "largest_move_as_the_opening_relaxed_A": 0.32}, "free_atom_moment_muB": {"r²SCAN+rVV10": 1.0, "HSE06+rVV10": 1.0, "rev-vdW-DF2": 1.0, "RPBE": 1.0}, "energies": {"barrier_from_above_eV": {"r²SCAN+rVV10": 5.77, "HSE06+rVV10": 4.83, "rev-vdW-DF2": 5.8, "RPBE": 6.51}, "binding_energy_eV": {"r²SCAN+rVV10": 3.56, "HSE06+rVV10": 3.7, "rev-vdW-DF2": 3.17, "RPBE": 2.69}, "top_over_the_free_atom_eV": {"r²SCAN+rVV10": 2.21, "HSE06+rVV10": 1.13, "rev-vdW-DF2": 2.64, "RPBE": 3.82}, "deepest_minimum_over_the_solid_metal_eV": {"r²SCAN+rVV10": -2.79}, "top_over_the_solid_metal_eV": {"r²SCAN+rVV10": 2.99}, "deepest_minimum_over_an_adatom_on_the_perfect_sheet_eV": {"r²SCAN+rVV10": -1.39, "HSE06+rVV10": -1.52, "rev-vdW-DF2": -1.32, "RPBE": -1.31}, "top_over_an_adatom_on_the_perfect_sheet_eV": {"r²SCAN+rVV10": 4.39, "HSE06+rVV10": 3.31, "rev-vdW-DF2": 4.48, "RPBE": 5.2}}, "agreement": {"barrier_from_above": "The 4 functionals span 1.68 eV (29% of r²SCAN+rVV10's value), and agree on the sign.", "binding_energy": "The 4 functionals span 1.01 eV (28% of r²SCAN+rVV10's value), and agree on the sign.", "top_over_the_free_atom": "The 4 functionals span 2.69 eV (122% of r²SCAN+rVV10's value), and agree on the sign."}, "rates": {"about": "log₁₀ of the passages a second of an atom at the upper landing, by Arrhenius's law with an assumed, and not calculated, attempt frequency of 10¹³ per second. It leaves out getting away on the far side, and the atom's leaving by easier ways.", "at_100_C": {"r²SCAN+rVV10": -64.9, "HSE06+rVV10": -52.2, "rev-vdW-DF2": -65.3, "RPBE": -74.9, "spread_in_decades": 22.7}, "at_400_C": {"r²SCAN+rVV10": -30.2, "HSE06+rVV10": -23.2, "rev-vdW-DF2": -30.4, "RPBE": -35.7, "spread_in_decades": 12.6}}, "landing_from_above": {"height_A": 3.73, "nearest_neighbours_A": {"S": [3.65, 3.65, 3.66, 3.72, 3.74], "Mo": [4.05, 4.05, 4.23]}, "guest_hirshfeld_moment_muB": 0.0, "guest_bader_charge_e": 0.88, "largest_move_of_a_sheet_atom_A": 0.1, "cell_moment_muB": {"r²SCAN+rVV10": 1.0, "HSE06+rVV10": 1.0, "rev-vdW-DF2": 1.0, "RPBE": 1.0}, "highest_filled_and_lowest_empty_level_from_the_upper_vacuum_eV": {"r²SCAN+rVV10": [-4.68, -4.08], "HSE06+rVV10": [-5.08, -3.89]}}, "top_of_the_path": {"height_A": -0.0, "nearest_neighbours_A": {"Mo": [2.69, 2.91, 2.93, 3.46], "S": [3.21, 3.21, 3.28, 3.28, 3.31, 3.31, 3.42, 3.42]}, "guest_hirshfeld_moment_muB": 0.01, "guest_bader_charge_e": 0.66, "sheet_bonds_opened": ["Mo–S from 2.53 to 5.69 Å", "Mo–S from 2.53 to 5.69 Å"], "sheet_bonds_made": ["Mo–S from 3.59 to 2.37 Å", "Mo–S from 3.59 to 2.37 Å", "Mo–S from 4.10 to 2.54 Å", "Mo–S from 4.10 to 2.54 Å"], "largest_move_of_a_sheet_atom_A": 1.83, "cell_moment_muB": {"r²SCAN+rVV10": 1.0, "HSE06+rVV10": 1.0, "rev-vdW-DF2": 1.0, "RPBE": 1.0}, "highest_filled_and_lowest_empty_level_from_the_upper_vacuum_eV": {"r²SCAN+rVV10": [-5.53, -5.02], "HSE06+rVV10": [-5.91, -4.89]}, "energy_of_bending_the_sheet_alone_eV": 2.95}, "path": {"about": "From above to below, in r²SCAN+rVV10, without the finer mesh. Energies count from the landing from above, and the images' include the smearing's entropy.", "steps": [{"minimum_eV": 0.0, "height_A": 3.73, "nearest_neighbours_A": {"S": [3.65, 3.65, 3.66, 3.72, 3.74], "Mo": [4.05, 4.05, 4.23]}}, {"hop": "not climbed, as it looked far lower than the highest"}, {"minimum_eV": 0.51, "height_A": 3.84, "nearest_neighbours_A": {"S": [3.35, 3.44, 3.49], "Mo": [4.1]}}, {"hop": "climbed", "top_eV": 5.72, "images_height_A": [3.84, 3.57, 2.63, 1.19, -0.0, -1.3, -2.65, -3.58, -3.84], "images_eV": [0.51, 2.06, 2.99, 5.42, 5.72, 5.32, 2.95, 2.06, 0.51], "images_cell_moment_muB": [1.0, 1.0, 1.0, 1.0, 1.0, 1.0, 1.0, 1.0, 1.0]}, {"minimum_eV": 0.51, "height_A": -3.84, "nearest_neighbours_A": {"S": [3.35, 3.44, 3.49], "Mo": [4.1]}}, {"hop": "not climbed, as it looked far lower than the highest"}, {"minimum_eV": 0.0, "height_A": -3.73, "nearest_neighbours_A": {"S": [3.65, 3.65, 3.66, 3.72, 3.74], "Mo": [4.05, 4.05, 4.23]}}], "crosses_this_far_from_the_axis_A": 3.4}, "structures": {"about": "Cartesian positions in Å, from r²SCAN+rVV10, of the guest and of 24 of the sheet's atoms about its way.", "cell": [[14.276, 8.242, 0.0], [-14.276, 8.242, 0.0], [0.0, 0.0, 17.0]], "empty": ["Mo 3.91 -3.18 0.00", "Mo 2.15 -0.56 0.00", "S 3.81 -1.35 1.55", "S 3.81 -1.35 -1.55", "Mo 5.48 -0.45 0.00", "Mo -0.66 -0.38 0.00", "Mo -2.22 2.19 0.00", "S -2.34 4.01 1.55", "S -2.34 4.01 -1.55", "Mo 0.59 2.14 0.00", "S 2.14 1.23 1.56", "S 2.14 1.23 -1.56", "Mo -0.80 4.97 0.00", "S 0.73 3.98 1.55", "S 0.73 3.98 -1.55", "Mo 3.86 2.23 0.00", "S 5.49 1.37 1.55", "S 5.49 1.37 -1.55", "Mo 2.35 4.97 0.00", "S 3.93 4.07 1.54", "S 3.93 4.07 -1.55", "Mo 0.79 -3.02 0.00", "S -2.11 -1.22 1.58", "S -2.11 -1.22 -1.58"], "landing_from_above": ["Cs -0.79 1.49 3.72", "Mo 3.91 -3.17 0.00", "Mo 2.16 -0.53 0.00", "S 3.81 -1.34 1.54", "S 3.82 -1.34 -1.54", "Mo 5.49 -0.45 0.00", "Mo -0.71 -0.46 -0.04", "Mo -2.18 2.16 -0.02", "S -2.32 4.00 1.53", "S -2.32 4.01 -1.55", "Mo 0.62 2.17 -0.02", "S 2.15 1.25 1.56", "S 2.17 1.25 -1.56", "Mo -0.78 4.99 -0.01", "S 0.75 3.99 1.54", "S 0.75 4.00 -1.55", "Mo 3.88 2.24 0.01", "S 5.49 1.37 1.55", "S 5.49 1.37 -1.54", "Mo 2.36 4.99 0.00", "S 3.94 4.08 1.55", "S 3.94 4.08 -1.54", "Mo 0.76 -2.99 -0.01", "S -2.15 -1.26 1.57", "S -2.18 -1.27 -1.60"], "top_of_the_path": ["Cs 2.92 1.74 0.00", "Mo 3.93 -3.15 0.00", "Mo 1.86 -0.97 0.00", "S 3.78 -1.27 1.53", "S 3.78 -1.27 -1.53", "Mo 5.62 -0.54 0.00", "Mo -0.72 -0.81 0.00", "Mo -2.28 2.40 0.00", "S -2.31 4.12 1.60", "S -2.31 4.12 -1.60", "Mo 0.01 2.12 0.00", "S 0.53 0.36 1.64", "S 0.53 0.36 -1.65", "Mo -0.77 5.02 0.00", "S 0.78 3.93 1.52", "S 0.78 3.93 -1.52", "Mo 5.27 3.05 0.00", "S 5.80 1.28 1.57", "S 5.80 1.28 -1.57", "Mo 2.36 5.16 0.00", "S 4.02 4.40 1.57", "S 4.02 4.40 -1.57", "Mo 0.84 -3.18 0.00", "S -2.37 -1.41 1.60", "S -2.37 -1.41 -1.60"]}, "run_times": ["relaxation with r²SCAN+rVV10 in our DFT code (3 atoms): 6 s on 8 vCPUs (AMD EPYC).", "starting structures, relaxed by the learned potential PET-MAD-S 1.6 (77 atoms): 58 s on 4 vCPUs (AMD EPYC).", "r²SCAN+rVV10 relaxations in our DFT code, with searches for lower electronic states, 26 runs (77 to 78 atoms): 103 to 774 s each on 16 vCPUs (AMD EPYC, Intel Xeon).", "a search for resting places and paths, by the learned potential PET-MAD-S 1.6 (78 atoms): 2,026 s on 8 vCPUs (AMD EPYC).", "r²SCAN+rVV10 climbing elastic band in our DFT code, with a search for lower electronic states at its top (78 atoms): 2,285 s on 16 vCPUs (Intel Xeon).", "single points in our DFT code, with searches for lower electronic states, by r²SCAN+rVV10, rev-vdW-DF2, RPBE, 4 runs (1 to 78 atoms): 65 to 1,198 s each on 16 vCPUs (AMD EPYC, Intel Xeon).", "HSE06+rVV10 single point in our DFT code, started from r²SCAN+rVV10's, with searches for lower electronic states, 2 runs (78 atoms): 31 to 60 s each on one H100.", "single points in our DFT code, with searches for lower electronic states, by r²SCAN+rVV10 (77 atoms): 439 s on 16 vCPUs (Intel Xeon).", "HSE06+rVV10 single point in our DFT code, started from r²SCAN+rVV10's, with searches for lower electronic states, 2 runs (1 to 77 atoms): 26 to 68 s each on one H200.", "r²SCAN+rVV10 relaxation of the solid metal in our DFT code (1 atoms): 25 s on 8 vCPUs (Intel Xeon)."]}